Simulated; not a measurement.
{"formula": "InB5O8(OH)2", "space_group": "C2", "property": "Seebeck coefficient against doping and temperature", "of": {"carriers": "electrons"}, "method": {"name": "Boltzmann equation at a constant relaxation time, on HSE06's bands with spin–orbit coupling, as our own script fitted them to its levels and r²SCAN's", "program": "The DFT code and BoltzTraP2 26.3.1", "known_error": "In our only tests with gaps over 1 eV in r²SCAN, on three oxides and TiCoSb, whose gaps reach 2.2 eV, it fell short of all 14 measured coefficients, typically by a third. Our checks add no k-points between the lines that a note describes, so a value can occasionally be off by several times what they show, above all where many bands cross near an edge, as in a supercell."}, "notes": ["Each mass is that of one parabolic band with as many electrons and the same conductivity or Seebeck coefficient.", "The values without an axis are for grains of all orientations side by side. In so low a symmetry the axes are the conductivity's principal ones, which are found anew at each doping and temperature.", "While one sign of carrier conducts, the coefficient depends on how the relaxation time changes with energy, and not on its length. The second set of values has scattering in proportion to the density of states, which in doped crystals missed measurements by more, nearly always falling short, and sometimes had the wrong sign.", "The highest power factor is sought among the dopings of 10¹⁷ to 10²¹ per cm³ that give the coefficient the carriers' own sign, and leave the Fermi level within 0.5 eV of the gap.", "Doping only moves the Fermi level in the static crystal's bands, which is crude at 10²¹ per cm³. Phonon drag and polarons are left out, and whether the crystal can be so doped or so heated isn't calculated.", "The remaining notes are on the crystal's structure and ground state.", "The gap in r²SCAN is typically 20 to 30% too narrow, by our tests."], "values": {"net_doping_per_cm3": [1e+18, 1e+19, 1e+20, 1e+21], "seebeck_coefficient_microvolt_per_K": {"300 K": [-516, -320, -142, -33], "600 K": [-621, -423, -232, -76], "900 K": [-689, -491, -295, -114]}, "seebeck_coefficient_with_scattering_by_density_of_states_microvolt_per_K": {"300 K": [-460, -264, -88, 36], "600 K": [-557, -360, -168, -3], "900 K": [-631, -432, -236, -50]}, "seebeck_coefficient_by_axis_microvolt_per_K": {"best conducting": {"300 K": [-516, -320, -144, -45], "600 K": [-628, -431, -240, -88], "900 K": [-698, -500, -304, -124]}, "second": {"300 K": [-516, -320, -140, -33], "600 K": [-613, -415, -223, -74], "900 K": [-688, -490, -294, -111]}, "third": {"300 K": [-517, -320, -143, -14], "600 K": [-621, -423, -232, -63], "900 K": [-680, -482, -286, -104]}}, "conductivity_over_relaxation_time_1e18_per_ohm_m_s": {"300 K": [0.02, 0.2, 1.8, 8.7], "600 K": [0.012, 0.12, 1.1, 5.9], "900 K": [0.0063, 0.063, 0.6, 3.9]}, "conductivity_over_relaxation_time_by_axis_1e18_per_ohm_m_s": {"best conducting": {"300 K": [0.021, 0.21, 1.9, 10], "600 K": [0.013, 0.13, 1.2, 6.9], "900 K": [0.0071, 0.07, 0.67, 4.6]}, "second": {"300 K": [0.02, 0.2, 1.8, 8.5], "600 K": [0.012, 0.12, 1.1, 5.7], "900 K": [0.006, 0.06, 0.56, 3.7]}, "third": {"300 K": [0.019, 0.19, 1.7, 7.4], "600 K": [0.012, 0.12, 1.1, 5.2], "900 K": [0.0059, 0.059, 0.55, 3.4]}}, "fermi_level_above_the_conduction_band_bottom_eV": {"300 K": [-0.09, -0.03, 0.05, 0.19], "600 K": [-0.26, -0.14, -0.01, 0.14], "900 K": [-0.47, -0.29, -0.11, 0.08]}, "conductivity_mass_in_electron_masses": {"300 K": [1.4, 1.4, 1.5, 3.2], "600 K": [2.3, 2.3, 2.5, 4.7], "900 K": [4.5, 4.5, 4.7, 7.3]}, "seebeck_mass_in_electron_masses": {"300 K": [1.2, 1.2, 1.2, 1.1], "600 K": [1.3, 1.3, 1.4, 1.3], "900 K": [1.5, 1.5, 1.5, 1.4]}, "highest_power_factor_over_relaxation_time_1e10_W_per_m_K2_s": {"300 K": 3.7, "600 K": 6.6, "900 K": 6.8}, "doping_at_that_power_factor_per_cm3": {"300 K": 9e+19, "600 K": 2e+20, "900 K": 4e+20}, "seebeck_coefficient_at_that_power_factor_microvolt_per_K": {"300 K": -152, "600 K": -177, "900 K": -192}, "gap_of_these_bands_eV": 6.65}, "structure": {"cell": {"a": 4.377, "b": 7.856, "c": 8.594, "beta": 104}, "sites": [["In", "2a", 0, 0.0009, 0], ["H", "4c", 0.2197, 0.4819, 0.4248], ["B", "2b", 0, 0.7451, 0.5], ["B", "4c", 0.0966, 0.6725, 0.2246], ["B", "4c", 0.1129, 0.343, 0.22], ["O", "4c", 0.1403, 0.646, 0.3953], ["O", "4c", 0.1831, 0.5116, 0.1558], ["O", "4c", 0.2289, 0.3207, 0.819], ["O", "4c", 0.2395, 0.7075, 0.8501], ["O", "4c", 0.2466, 0.8525, 0.6037]], "relaxed_in": "r²SCAN", "starting_structure": "a calculated one from the Materials Cloud three-dimensional crystals database, as copied in the data set Massive Atomic Diversity"}, "ground_state": {"method": "r²SCAN", "program": "dft", "energy_above_hull_meV_per_atom": 0, "magnetic_order": "none"}, "notes_on_the_results": {"notes": ["The bands are r²SCAN's, corrected by a fit to HSE06's own levels at 52 k-points. Near the edges the fit misses a point that is left out of it by about 3 meV, on average.", "The bands have a gap of 6.65 eV, against a gap of 5.40 eV in r²SCAN with spin–orbit coupling.", "Within 0.3 eV of their bottom, the conduction bands have minima at Γ (one valley), at the zone-boundary point k = (0, 1, 0.5) (one valley, 0.26 eV higher) and at the zone-boundary point k = (0.5, 0.5, 0) (2 valleys, 0.28 eV higher). Here k is in the reciprocal axes of the conventional cell. Valleys with a barrier of under 15 meV between them count as one. Where two bands cross, the interpolation can make the crossing look like a valley.", "The sums count the calculated bands' states within 1.2 eV of the band edges, with BoltzTraP2's limit on the Fermi function's argument (fd._FD_XMAX) set to 60. For the second set, our script finds the mean squared velocity at each energy in bins of 0.005 meV, on up to eight randomly shifted k-meshes.", "BoltzTraP2 interpolated the bands from 491 k-points that symmetry leaves distinct, and misses further points near the edges by about 1 meV. The crystal's lattice planes lie up to 8.3 Å apart, so each k-point near a band edge was put on a line of 16 across the zone, at right angles to those planes. As a check, the sums were repeated with lines of half as many, and with a Fourier series that is smoother from one line to the next, each time with other random shifts. That changes the given tables of Seebeck coefficients and conductivities by 1% or less, with a coefficient's size taken as at least 86 μV/K and at most 500."]}, "run_times": {"this_property": ["r²SCAN+SOC single point with band energies, 3 runs (18 atoms, 75 k-points): from 8 s (bands at 12 k-points) to 25 s (bands at 108 k-points) on 16 vCPUs (AMD EPYC), summing to 49 s.", "Gaussian-process model of a hybrid's correction to the bands, 3 runs: 2 to 3 s each on 4 vCPUs (AMD EPYC), summing to 7 s.", "HSE06+SOC single point with band energies, 2 runs (18 atoms, 30 k-points, light settings): 78 s (bands at 18 k-points) and 99 s (bands at 22 k-points) on 16 vCPUs.", "r²SCAN+SOC single point with band energies, 3 runs (18 atoms, 75 k-points, bands at 121 k-points): 44 to 53 s each on 16 vCPUs (Intel Xeon), summing to 2.4 min.", "BoltzTraP2, band interpolation and Boltzmann transport, 3 runs (18 atoms, 20 bands): from 42 s (247 irreducible k-points) to 47 s (491 irreducible k-points) on 4 vCPUs (AMD EPYC), summing to 2.2 min.", "BoltzTraP2, band interpolation and search for valleys (18 atoms, 20 bands, 134 irreducible k-points): 3 s on 4 vCPUs (AMD EPYC).", "Together these used 1.8 vCPU-hours."]}}